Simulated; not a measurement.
{"material": "I4/m Ta₄N₅(100) on P6₃/mmc Mg(10-10)", "family": "joints between two conductors", "design": {"substrate": "Mg", "film": "Ta4N5", "fit": 1}, "method": "One abrupt interface between two stoichiometric slabs in vacuum, at 0 K, with the film strained to the substrate. Indices are on the axes of each space group's standard setting. Each crystal was relaxed beforehand in r²SCAN+rVV10 in VASP. The learned potential PET-MAD ranked its faces and endings, and with D3 chose the arrangement, and but for magnetic metals and some other magnets set the film's thinning and inner displacements and each slab's far face, which DFT holds as they are. r²SCAN+rVV10 in our DFT code (PAW, 480 eV, dipole correction) relaxed up to 6 Å on each side of the interface, and the same atoms of each slab alone, for up to three pairs of endings. The values are those of the pair with the highest work of separation less the cost of its two cuts, which is the potential's less what the bare slabs gain in DFT.", "check_against_measurements": {"summary": "The works were compared with published values for 30 pairs. The 6 pairs of solid elements, whose values rest on estimated surface energies, were 0.27 J/m² off (root mean square), but the 24 of a metal on a carbide, nitride or boride, mostly measured as liquid drops and then raised by 28% (the median by which the solid metals' calculated surface energies exceed their liquids' measured surface tensions), were 1.3 J/m² too high on average, and their differences hardly beat predicting none (1.15 against 1.26 J/m²). The work functions of 41 faces, nearly all of elements, were 0.31 eV off, and 0.11 eV too low on average. Works between other compounds, and the distance, are unchecked. About a fifth of the library was added after this comparison: most of its magnets, ordered alloys and semimetals, every crystal of over 24 atoms, and those with Pr, Nd or a noble gas.", "properties": {"work of separation": {"bar": "missed, with an error in a change of 1.18 J/m², against a bar of 0.45 and 1.44 for predicting no change", "least_change_taken_as_resolved": "1.45 J/m²"}, "contact potential": {"bar": "missed, with an error in a change of 0.41 eV, against a bar of 0.30 and 0.82 for predicting no change", "least_change_taken_as_resolved": "0.45 eV"}}}, "warnings": ["Nothing tests how far the two crystals would react in time, or whether this interface could be grown. Other faces, endings or oxygen contents can give very different values."], "caution": "Some of these results are doubtful; see the notes after them.", "substrate": {"formula": "Mg", "space_group": "P6_3/mmc", "lattice_lengths_A": [3.142, 3.142, 5.236], "face": "(10-10)", "cells_in_the_ending": 1, "outer_planes_before_relaxing": "Mg, Mg at 0.9 Å, Mg at 2.7 Å", "bare_work_function_eV": 3.64}, "film": {"formula": "Ta4N5", "space_group": "I4/m", "lattice_lengths_A": [6.849, 6.849, 4.263], "face": "(100)", "cells_in_the_ending": 1, "outer_planes_before_relaxing": "N, TaN at 0.7 Å, TaN at 1.4 Å, TaN at 2.0 Å", "on_the_relaxed_bare_face": "each element's outermost atom lies at a depth of 0.0 Å for N and 0.7 Å for Ta", "note": "The lattice lengths are the unstrained crystal's, and the bare levels the strained film's.", "bare_work_function_eV": 4.28}, "fit": "4 cells of Ta₄N₅(100) on 7 of Mg(10-10), with [012] along [1-211], in 115.2 Å² and 214 atoms; the film is strained by +0.0% and −1.4% in the plane and +0.8% along its normal", "values": {"work_of_separation_J_per_m2": 1.93, "shortest_distance_across_A": 2.11, "contact_potential_eV": 0.64}, "standard_errors": {}, "definitions": {"work_of_separation_J_per_m2": "The energy to part the interface into two relaxed slabs, with the film still strained.", "shortest_distance_across_A": "The shortest distance between an atom of the substrate and one of the film.", "contact_potential_eV": "The film's work function less the substrate's, on the bare faces that join."}, "search": ["the learned potential PET-MAD, with D3's dispersion, relaxed 32 placings of 2 pairs of endings, and has a work of separation of 2.23 J/m² for this one", "Mg ends, before relaxing and in one cell of its face, in Mg, Mg at 0.9 Å, Mg at 2.7 Å", "Ta₄N₅ ends, before relaxing and in one cell of its face, in N, TaN at 0.7 Å, TaN at 1.4 Å, TaN at 2.0 Å"], "other_endings": ["in the same DFT with Ta₄N₅ ending in TaN, TaN at 0.8 Å, TaN at 1.4 Å, TaN at 2.1 Å, which ranks 0.26 J/m² behind: contact potential −0.17 eV and work of separation 1.68 J/m², with a bare work function of 3.48 eV for Ta₄N₅ and N–Mg nearest across (its joined cell's furthest atom, of Mg, moved 2.89 Å; less sure, for a rearranged joined cell)"], "bonding": "shortest distance across 2.11 Å (N–Mg, the film's atom first); contacts within 1.17 times their covalent radii and 0.7 Å of both atoms' shortest: N–Mg 26.1 per nm² at 2.11–2.42 Å", "structure": {"cell_A": [[-9.425, 5.236, 0.0], [-3.142, -10.473, 0.0], [0.0, 0.0, 40.32]], "symbols": "Mg Mg Mg Mg Mg Mg Mg Mg Mg Mg Mg Mg Mg Mg Mg Mg Mg Mg Mg Mg Mg Mg Mg Mg Mg Mg Mg Mg Mg Mg Mg Mg Mg Mg Mg Mg Mg Mg Mg Mg Mg Mg Mg Mg Mg Mg Mg Mg Mg Mg Mg Mg Mg Mg Mg Mg Mg Mg Mg Mg Mg Mg Mg Mg Mg Mg Mg Mg Mg Mg N Ta N Ta Ta N Ta N N N Ta N Ta Ta N Ta N N N Ta N Ta Ta N Ta N N N Ta N Ta Ta N Ta N N N Ta N Ta Ta N Ta N N N Ta N Ta Ta N Ta N N N Ta N Ta Ta N Ta N N N Ta N Ta Ta N Ta N N N Ta N Ta Ta N Ta N N N Ta N Ta Ta N Ta N N N Ta N Ta Ta N Ta N N N Ta N Ta Ta N Ta N N N Ta N Ta Ta N Ta N N N Ta N Ta Ta N Ta N N N Ta N Ta Ta N Ta N N N Ta N Ta Ta N Ta N N", "substrate_atoms": 70, "positions_from_the_learned_potential_A": [[-6.29, -1.31, 7.32], [-7.86, -3.93, 8.09], [-7.86, -1.31, 10.01], [-9.43, -3.93, 10.87], [-6.28, -1.31, 12.72], [-7.85, -3.93, 13.63], [-7.68, -1.36, 15.46], [-9.41, -3.85, 16.52], [-6.95, -2.18, 18.4], [-9.46, -3.36, 19.74], [-9.43, -6.55, 7.32], [-7.86, 1.31, 8.09], [-7.86, 3.93, 10.01], [-9.43, 1.31, 10.87], [-9.43, -6.55, 12.72], [-7.85, 1.31, 13.63], [-7.94, 3.99, 15.73], [-9.51, 1.28, 16.02], [-10.42, -5.97, 18.93], [-8.34, 1.76, 18.51], [-3.15, -1.31, 7.32], [-4.72, -3.93, 8.09], [-4.72, -1.31, 10.01], [-6.29, -3.93, 10.87], [-3.14, -1.31, 12.72], [-4.71, -3.93, 13.63], [-4.56, -1.38, 16.38], [-6.22, -4.07, 16.35], [-1.72, -2.39, 17.92], [-4.3, -3.38, 19.01], [-6.29, -6.55, 7.32], [-4.72, 1.31, 8.09], [-7.86, -6.55, 10.01], [-6.29, 1.31, 10.87], [-6.28, -6.55, 12.72], [-4.71, 1.31, 13.63], [-7.93, -6.55, 15.75], [-6.29, 1.34, 16.28], [-7.92, -7.27, 19.63], [-5.73, 0.44, 19.04], [-9.43, 3.92, 7.32], [-1.57, -3.93, 8.09], [-1.57, -1.31, 10.01], [-3.14, -3.93, 10.87], [-9.43, 3.93, 12.72], [-1.57, -3.93, 13.63], [-1.64, -1.09, 15.38], [-3.13, -4.44, 16.41], [-0.58, 0.24, 18.48], [-1.68, -4.64, 19.75], [-3.15, -6.55, 7.32], [-4.72, -9.17, 8.09], [-4.72, -6.55, 10.01], [-3.14, 1.31, 10.87], [-3.14, -6.55, 12.72], [-4.71, -9.16, 13.63], [-4.87, -6.64, 15.34], [-3.15, 1.43, 17.14], [-5.3, -6.19, 18.3], [-3.2, -0.68, 19.76], [-9.43, -1.31, 7.32], [-11.0, -3.93, 8.09], [-11.0, -1.31, 10.01], [-3.14, -9.16, 10.87], [-9.43, -1.31, 12.72], [-11.0, -3.93, 13.63], [-10.91, -1.37, 15.27], [-3.11, -8.88, 16.14], [-9.61, -1.03, 17.86], [-2.67, -7.42, 18.96], [-6.68, 2.41, 33.0], [-10.59, -6.09, 32.72], [-9.32, 3.61, 32.44], [-8.45, 1.68, 32.02], [-1.63, -2.34, 31.5], [-10.38, 0.89, 31.65], [-5.98, 2.7, 30.92], [-9.93, -5.82, 30.82], [-7.83, 1.94, 30.18], [-1.14, -2.14, 29.53], [-9.67, 1.18, 29.45], [-8.44, -7.48, 28.82], [-9.33, -5.56, 28.71], [-7.22, 2.19, 28.23], [-8.08, 4.13, 28.02], [-0.62, -1.94, 27.47], [-9.11, 1.4, 27.35], [-8.68, -5.29, 26.73], [-6.66, 2.43, 26.11], [-10.45, -6.02, 25.99], [-9.27, 3.63, 25.43], [-8.55, 1.63, 25.23], [-1.75, -2.4, 24.76], [-10.47, 0.84, 24.61], [-6.12, 2.66, 24.01], [-9.92, -5.8, 23.93], [-7.91, 1.91, 23.31], [-1.24, -2.19, 22.59], [-9.66, 1.17, 22.59], [-5.37, 2.96, 21.92], [-9.43, -5.61, 21.81], [-7.34, 2.15, 21.35], [-8.06, 4.14, 21.13], [-9.89, 3.36, 20.62], [-9.19, 1.37, 20.47], [-8.69, -5.31, 19.92], [-11.39, -4.13, 33.0], [-2.74, -7.4, 32.72], [-4.61, -8.17, 32.44], [-3.74, -10.1, 32.02], [-3.2, 1.59, 31.5], [-2.53, -0.42, 31.65], [-10.69, -3.85, 30.92], [-11.5, -1.9, 30.82], [-3.11, -9.84, 30.18], [-5.85, -8.69, 29.53], [-1.81, -0.13, 29.45], [-10.01, -3.55, 28.82], [-10.9, -1.63, 28.71], [-11.93, -4.36, 28.23], [-3.36, -7.66, 28.02], [-5.33, -8.48, 27.47], [-1.25, 0.09, 27.35], [-10.25, -1.36, 26.73], [-11.38, -4.11, 26.11], [-2.6, -7.32, 25.99], [-4.55, -8.16, 25.43], [-0.69, 0.33, 25.23], [-3.31, 1.53, 24.77], [-2.61, -0.47, 24.62], [-10.83, -3.88, 24.01], [-11.49, -1.87, 23.9], [-3.18, -9.87, 23.3], [-5.93, -8.74, 22.56], [-1.8, -0.14, 22.6], [-10.08, -3.58, 21.91], [-10.99, -1.67, 21.77], [-12.07, -4.4, 21.34], [-3.36, -7.66, 21.09], [-5.25, -8.42, 20.57], [-1.34, 0.06, 20.48], [-10.3, -1.37, 19.83], [-5.11, -1.51, 33.0], [-5.88, 0.45, 32.72], [-7.75, -0.31, 32.44], [-6.88, -2.25, 32.02], [-9.48, -1.03, 31.5], [-8.81, -3.04, 31.65], [-4.41, -1.23, 30.92], [-5.22, 0.72, 30.82], [-6.26, -1.99, 30.18], [-8.99, -0.83, 29.53], [-8.09, -2.75, 29.45], [-3.73, -0.93, 28.82], [-4.61, 0.99, 28.71], [-5.65, -1.74, 28.23], [-6.51, 0.2, 28.02], [-8.48, -0.63, 27.47], [-7.54, -2.52, 27.35], [-3.97, 1.26, 26.73], [-5.09, -1.49, 26.11], [-5.74, 0.53, 25.99], [-7.69, -0.3, 25.43], [-6.98, -2.29, 25.22], [-9.6, -1.1, 24.76], [-8.89, -3.09, 24.62], [-4.55, -1.28, 24.01], [-5.21, 0.74, 23.92], [-6.33, -2.02, 23.29], [-9.09, -0.88, 22.58], [-8.09, -2.75, 22.59], [-3.8, -0.96, 21.92], [-4.72, 0.95, 21.82], [-5.8, -1.8, 21.32], [-6.5, 0.21, 21.15], [-8.35, -0.56, 20.6], [-7.63, -2.57, 20.45], [-3.99, 1.25, 19.9], [-3.53, -5.44, 33.0], [-4.31, -3.48, 32.72], [-6.18, -4.24, 32.44], [-5.31, -6.17, 32.02], [-7.91, -4.96, 31.5], [-7.24, -6.97, 31.65], [-2.84, -5.16, 30.92], [-3.65, -3.21, 30.82], [-4.69, -5.92, 30.18], [-7.42, -4.76, 29.53], [-6.52, -6.68, 29.45], [-2.16, -4.86, 28.82], [-3.04, -2.94, 28.71], [-4.08, -5.66, 28.23], [-4.94, -3.73, 28.02], [-6.91, -4.56, 27.47], [-5.96, -6.45, 27.35], [-2.39, -2.67, 26.73], [-3.52, -5.42, 26.11], [-4.17, -3.4, 25.99], [-6.12, -4.23, 25.43], [-5.4, -6.22, 25.21], [-8.03, -5.02, 24.77], [-7.31, -7.01, 24.59], [-2.99, -5.2, 24.0], [-3.64, -3.19, 23.91], [-4.76, -5.95, 23.27], [-7.5, -4.8, 22.56], [-6.52, -6.69, 22.55], [-2.24, -4.89, 21.9], [-3.14, -2.97, 21.78], [-4.23, -5.73, 21.29], [-4.94, -3.73, 21.1], [-6.83, -4.53, 20.59], [-6.07, -6.49, 20.37], [-2.43, -2.67, 19.88]], "relaxed_positions_A": [[-6.29, -1.31, 7.32], [-7.86, -3.93, 8.09], [-7.86, -1.31, 10.01], [-9.43, -3.93, 10.87], [-6.28, -1.31, 12.72], [-7.85, -3.93, 13.63], [-7.68, -1.35, 15.48], [-9.39, -3.84, 16.58], [-6.94, -2.19, 18.49], [-9.48, -3.36, 19.79], [-9.43, -6.55, 7.32], [-7.86, 1.31, 8.09], [-7.86, 3.93, 10.01], [-9.43, 1.31, 10.87], [-9.43, -6.55, 12.72], [-7.85, 1.31, 13.63], [-7.92, 4.0, 15.73], [-9.5, 1.29, 16.07], [-10.42, -5.93, 18.96], [-8.34, 1.78, 18.61], [-3.15, -1.31, 7.32], [-4.72, -3.93, 8.09], [-4.72, -1.31, 10.01], [-6.29, -3.93, 10.87], [-3.14, -1.31, 12.72], [-4.71, -3.93, 13.63], [-4.58, -1.38, 16.33], [-6.22, -4.06, 16.39], [-1.7, -2.36, 18.02], [-4.3, -3.39, 19.08], [-6.29, -6.55, 7.32], [-4.72, 1.31, 8.09], [-7.86, -6.55, 10.01], [-6.29, 1.31, 10.87], [-6.28, -6.55, 12.72], [-4.71, 1.31, 13.63], [-7.89, -6.54, 15.69], [-6.29, 1.35, 16.31], [-7.95, -7.28, 19.73], [-5.7, 0.46, 19.1], [-9.43, 3.92, 7.32], [-1.57, -3.93, 8.09], [-1.57, -1.31, 10.01], [-3.14, -3.93, 10.87], [-9.43, 3.93, 12.72], [-1.57, -3.93, 13.63], [-1.59, -1.15, 15.39], [-3.12, -4.36, 16.42], [-0.62, 0.27, 18.59], [-1.7, -4.64, 19.86], [-3.15, -6.55, 7.32], [-4.72, -9.17, 8.09], [-4.72, -6.55, 10.01], [-3.14, 1.31, 10.87], [-3.14, -6.55, 12.72], [-4.71, -9.16, 13.63], [-4.78, -6.61, 15.35], [-3.06, 1.4, 16.89], [-5.33, -6.21, 18.37], [-3.23, -0.68, 19.84], [-9.43, -1.31, 7.32], [-11.0, -3.93, 8.09], [-11.0, -1.31, 10.01], [-3.14, -9.16, 10.87], [-9.43, -1.31, 12.72], [-11.0, -3.93, 13.63], [-10.91, -1.36, 15.33], [-3.08, -8.95, 16.17], [-9.56, -1.01, 17.95], [-2.67, -7.42, 19.03], [-6.74, 2.39, 33.11], [-10.66, -6.12, 32.83], [-9.38, 3.59, 32.55], [-8.52, 1.66, 32.13], [-1.69, -2.36, 31.61], [-10.45, 0.87, 31.76], [-6.05, 2.67, 31.03], [-10.0, -5.85, 30.94], [-7.89, 1.92, 30.29], [-1.2, -2.16, 29.64], [-9.73, 1.16, 29.56], [-8.51, -7.5, 28.93], [-9.39, -5.58, 28.82], [-7.29, 2.17, 28.34], [-8.14, 4.11, 28.13], [-0.69, -1.96, 27.58], [-9.17, 1.38, 27.46], [-8.74, -5.31, 26.84], [-6.73, 2.41, 26.23], [-10.52, -6.04, 26.1], [-9.33, 3.6, 25.54], [-8.64, 1.6, 25.39], [-1.83, -2.42, 24.89], [-10.51, 0.83, 24.72], [-6.17, 2.66, 24.13], [-10.01, -5.81, 24.04], [-7.95, 1.9, 23.45], [-1.3, -2.21, 22.74], [-9.7, 1.16, 22.69], [-5.41, 2.95, 22.04], [-9.49, -5.63, 21.99], [-7.4, 2.15, 21.5], [-8.1, 4.13, 21.19], [-9.96, 3.34, 20.77], [-9.21, 1.35, 20.56], [-8.71, -5.32, 20.06], [-11.46, -4.15, 33.11], [-2.81, -7.43, 32.83], [-4.67, -8.19, 32.55], [-3.8, -10.12, 32.13], [-3.26, 1.57, 31.61], [-2.59, -0.44, 31.76], [-10.76, -3.87, 31.03], [-11.57, -1.92, 30.94], [-3.18, -9.87, 30.29], [-5.92, -8.71, 29.64], [-1.88, -0.15, 29.56], [-10.08, -3.57, 28.93], [-10.96, -1.65, 28.82], [-12.0, -4.38, 28.34], [-3.43, -7.68, 28.13], [-5.4, -8.51, 27.58], [-1.32, 0.07, 27.46], [-10.32, -1.38, 26.84], [-11.44, -4.13, 26.23], [-2.66, -7.35, 26.1], [-4.62, -8.18, 25.54], [-0.78, 0.3, 25.39], [-3.39, 1.5, 24.88], [-2.66, -0.49, 24.73], [-10.88, -3.88, 24.12], [-11.58, -1.9, 24.02], [-3.24, -9.88, 23.45], [-5.99, -8.76, 22.73], [-1.84, -0.16, 22.7], [-10.11, -3.59, 22.02], [-11.04, -1.69, 21.95], [-12.1, -4.4, 21.49], [-3.4, -7.68, 21.17], [-5.34, -8.44, 20.75], [-1.37, 0.06, 20.59], [-10.32, -1.37, 19.97], [-5.17, -1.54, 33.11], [-5.95, 0.43, 32.83], [-7.81, -0.34, 32.55], [-6.95, -2.27, 32.13], [-9.55, -1.05, 31.61], [-8.88, -3.06, 31.76], [-4.47, -1.25, 31.03], [-5.29, 0.7, 30.94], [-6.32, -2.01, 30.29], [-9.06, -0.85, 29.64], [-8.16, -2.77, 29.56], [-3.8, -0.96, 28.93], [-4.68, 0.97, 28.82], [-5.72, -1.76, 28.34], [-6.57, 0.18, 28.13], [-8.54, -0.65, 27.58], [-7.6, -2.55, 27.46], [-4.03, 1.24, 26.84], [-5.16, -1.52, 26.23], [-5.8, 0.51, 26.1], [-7.76, -0.32, 25.54], [-7.06, -2.32, 25.39], [-9.69, -1.12, 24.89], [-8.93, -3.1, 24.71], [-4.59, -1.3, 24.12], [-5.29, 0.72, 24.06], [-6.39, -2.04, 23.45], [-9.15, -0.89, 22.73], [-8.14, -2.76, 22.67], [-3.84, -0.96, 22.03], [-4.79, 0.92, 22.03], [-5.83, -1.81, 21.48], [-6.53, 0.2, 21.2], [-8.39, -0.6, 20.76], [-7.65, -2.59, 20.54], [-4.01, 1.26, 20.09], [-3.6, -5.46, 33.11], [-4.38, -3.5, 32.83], [-6.24, -4.26, 32.55], [-5.37, -6.2, 32.13], [-7.98, -4.98, 31.61], [-7.31, -6.99, 31.76], [-2.9, -5.18, 31.03], [-3.72, -3.23, 30.94], [-4.75, -5.94, 30.29], [-7.49, -4.78, 29.64], [-6.59, -6.7, 29.56], [-2.23, -4.88, 28.93], [-3.11, -2.96, 28.82], [-4.15, -5.69, 28.34], [-5.0, -3.75, 28.13], [-6.97, -4.58, 27.58], [-6.03, -6.47, 27.46], [-2.46, -2.69, 26.84], [-3.59, -5.44, 26.23], [-4.23, -3.42, 26.1], [-6.19, -4.25, 25.54], [-5.49, -6.25, 25.39], [-8.11, -5.05, 24.89], [-7.35, -7.03, 24.7], [-3.0, -5.22, 24.12], [-3.72, -3.23, 24.04], [-4.81, -5.96, 23.44], [-7.56, -4.82, 22.71], [-6.56, -6.7, 22.65], [-2.28, -4.9, 22.02], [-3.22, -2.97, 21.98], [-4.27, -5.76, 21.46], [-4.97, -3.75, 21.17], [-6.88, -4.56, 20.74], [-6.09, -6.5, 20.45], [-2.46, -2.67, 20.02]], "largest_force_eV_per_A": 0.053}, "notes_on_the_results": {"warnings": ["The joined cell has rearranged, moving an atom of Mg in Mg by 2.7 Å, and another search could end elsewhere.", "The crystals have begun to react or mix, and the values include that. These atoms have lost at least half of their shortest bonds to their own crystal, and are bonded to the other: 1 Mg of Mg (from Mg to N)."]}, "run_times": ["structure search with the learned potential PET-MAD and D3 (214 atoms): 441 s on 16 vCPUs (AMD EPYC).", "r²SCAN+rVV10 relaxation of a slab in our DFT code, 5 runs (70 to 214 atoms): 50 to 1,101 s each on 16 vCPUs (AMD EPYC).", "r²SCAN+rVV10 single point of a slab in our DFT code, 2 runs (214 atoms): 216 to 274 s each on 60 vCPUs (AMD EPYC).", "r²SCAN+rVV10 single point of a slab in our DFT code, 3 runs (70 to 144 atoms): 99 to 243 s each on 16 vCPUs (AMD EPYC, Intel Xeon)."]}